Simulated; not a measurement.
{"formula": "C8H19NO8", "space_group": "P-1", "property": "effective masses", "method": {"name": "r²SCAN+rVV10 without spin–orbit coupling or phonons, as the bare bands' conductivity masses, averaged over each edge's carriers at 300 K", "program": "The DFT code and BoltzTraP2 26.3.1"}, "notes": ["A carrier's mass is the harmonic mean over directions.", "The distance to the next band is the least at one k-point, among the states within 0.1 eV of the edge.", "A density-of-states mass gives the effective density of states at 300 K, and can lie under the conductivity mass where a band isn't parabolic.", "Values are capped at 50 mₑ. A heavier mass is only rough, and the interpolation's noise can make it far too light.", "Coordinates of k are in the reciprocal axes of the conventional cell.", "The remaining notes are on the crystal's structure and ground state.", "In a crystal of molecules, the gap in r²SCAN+rVV10 was typically 35 to 45% narrower than by G₀W₀ in our tests."], "caution": "Some of these results are doubtful; see the notes after them.", "values": {"electron_mass_mₑ": 15, "electron_masses_by_direction_mₑ": {"along a": 6.9, "at 5° from b": 23, "at 2° from the normal to the ab plane": "over 50"}, "electron_density_of_states_mass_mₑ": 8.6, "effective_density_of_conduction_states_at_300_K_per_cm3": 6.4e+20, "conduction_bottom_at": "zone-boundary point k = (0.5, 0.5, −0.5)", "distance_to_the_next_conduction_band_eV": 0.03, "hole_mass_mₑ": "over 50", "hole_masses_by_direction_mₑ": {"at 6° from a": 34, "at 11° from b": 46, "at 4° from the normal to the ab plane": "over 50"}, "hole_density_of_states_mass_mₑ": 20, "effective_density_of_valence_states_at_300_K_per_cm3": 2.3e+21, "valence_top_at": "near k = (0.31, −0.03, 0.1)", "distance_to_the_next_valence_band_eV": 0.0}, "structure": {"cell": {"a": 7.238, "b": 7.183, "c": 11.316, "alpha": 106.04, "beta": 100.61, "gamma": 93.93}, "sites": [["C", "2i", 0.0321, 0.0999, 0.3868], ["C", "2i", 0.0602, 0.5222, 0.8437], ["C", "2i", 0.2412, 0.0838, 0.3868], ["C", "2i", 0.2461, 0.6283, 0.9306], ["C", "2i", 0.2582, 0.977, 0.2527], ["C", "2i", 0.3134, 0.512, 0.7268], ["C", "2i", 0.3955, 0.5318, 0.8636], ["C", "2i", 0.4641, 0.9833, 0.2425], ["H", "2i", 0.0237, 0.386, 0.8637], ["H", "2i", 0.0582, 0.3923, 0.1553], ["H", "2i", 0.033, 0.5442, 0.6586], ["H", "2i", 0.06, 0.3202, 0.671], ["H", "2i", 0.0795, 0.0705, 0.9092], ["H", "2i", 0.2019, 0.6788, 0.4929], ["H", "2i", 0.2058, 0.8222, 0.2346], ["H", "2i", 0.2134, 0.0771, 0.1007], ["H", "2i", 0.2566, 0.6106, 0.0241], ["H", "2i", 0.2592, 0.7838, 0.9391], ["H", "2i", 0.2968, 0.0839, 0.9177], ["H", "2i", 0.2882, 0.3748, 0.4208], ["H", "2i", 0.2903, -0.0067, 0.4465], ["H", "2i", 0.2847, 0.051, 0.6678], ["H", "2i", 0.337, 0.65, 0.7063], ["H", "2i", 0.361, 0.3972, 0.6584], ["H", "2i", 0.4086, 0.6785, 0.4738], ["H", "2i", 0.407, 0.3878, 0.8772], ["H", "2i", 0.4652, 0.3817, 0.1043], ["O", "2i", 0.0182, 0.7344, 0.5774], ["O", "2i", 0.0778, 0.06, 0.6519], ["O", "2i", 0.1498, 0.0583, 0.1677], ["O", "2i", 0.2008, 0.1415, 0.9614], ["O", "2i", 0.2773, 0.6281, 0.4303], ["O", "2i", 0.3562, 0.2651, 0.4331], ["O", "2i", 0.4283, 0.0606, 0.6655], ["O", "2i", 0.4833, 0.9777, 0.8456], ["N", "2i", 0.1026, 0.4673, 0.7134]], "relaxed_in": "r²SCAN+rVV10", "starting_structure": "a measured one from the Crystallography Open Database"}, "ground_state": {"method": "r²SCAN+rVV10", "program": "dft", "energy_above_hull_meV_per_atom": 118, "magnetic_order": "none"}, "notes_on_the_results": {"notes": ["Electrons, whose edge lies at the zone-boundary point k = (0.5, 0.5, −0.5): 6.90 mₑ along a, 22.9 at 5° from b and 120 at 2° from the normal to the ab plane, with a harmonic mean of 15.2. Their density-of-states mass, with all bands and valleys, is 8.64 mₑ. At the edge's own wavevector, the next band lies 0.20 eV higher. Among the states within 0.1 eV of the edge, that vertical distance falls to about 0.03 eV.", "Holes, whose edge lies at a point near k = (0.31, −0.03, 0.1): 33.6 mₑ at 6° from a, 46.3 at 11° from b and 190 at 4° from the normal to the ab plane, with a harmonic mean of 53. Their density-of-states mass, with all bands and valleys, is 20.5 mₑ. At the edge's own wavevector, the next band lies 0.05 eV lower. Among the states within 0.1 eV of the edge, that vertical distance falls to zero.", "HSE06 puts the valence top at zone-boundary point k = (0.5, 0, 0), so the holes' masses may differ from these."], "on_the_method": {"known_error": "We have no test on crystals of molecules or on bands as narrow as its electrons' and holes', whose masses depend strongly on the functional, and whose real carriers often hop as small polarons."}}, "run_times": {"this_property": ["r²SCAN+rVV10 single point with band energies, 5 runs (72 atoms, 24 k-points): from 9 s (bands at 1 k-point) to 2.4 min (bands at 320 k-points) on 16 vCPUs, summing to 4.2 min.", "BoltzTraP2, band interpolation and Boltzmann transport (72 atoms, 8 bands, 128 irreducible k-points): 4 s on 4 vCPUs (AMD EPYC).", "Together these used 67 vCPU-minutes."]}}